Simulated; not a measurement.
{"fragment": "HF", "formula": "HF", "covered_by": "F*, 16 in the cell, or 10.9 a nm²", "face": "θ-CuAl₂(001)", "about": "Part of a network of reactions for the thermal atomic layer deposition of CuAl2 on itself. The slab was cut from the crystal at rev-vdW-DF2's lattice (a = 6.044, c = 4.870 Å), and is 7.1 Å thick, with its lowest 55% of atoms held and Al outermost. In rev-vdW-DF2 it had the lowest surface energy of 29 endings of 9 low-index faces that aren't polar, each in its smallest cell, at chemical potentials midway between those of the film's equilibria with its two neighbouring solids. In rev-vdW-DF2's tests of this slab with Cl, CO and an adatom, a finer k-mesh than the energies' moved an energy of adsorption by up to 0.07 eV (5.8%), a wider cell (where the site was the same) by 0.02 eV (1.8%), and more held layers by 0.10 eV (8.0%), where the percentages are of those energies' mean size. The film is taken to be this form of the crystal, though it may grow in another, or be amorphous.", "method": "Plane-wave PAW DFT in our DFT code. rev-vdW-DF2 made the structures and vibrations, from starts that learned potentials proposed, and r²SCAN+rVV10, optB88-vdW and RPBE are single points on those structures. optB88-vdW is close kin to rev-vdW-DF2, so their agreement shows little. RPBE has no dispersion, so it binds large fragments too weakly, to the slab and to each other. A star marks what is adsorbed. Energies are electronic, with no zero-point energy unless they say so. PET-MAD ran with D3 dispersion. The slab is Al64Cu24, with its lowest 48 atoms held, in a cell of 1.46 nm² by 22.5 Å, with a dipole correction. Its k-mesh is 3×3 for structures and 3×3 for energies, which are extrapolated from a Gaussian smearing of 0.2 eV. Each energy had a search for lower electronic states. rev-vdW-DF2's also tested for a magnet, and the other methods have spin only where it found one. In a bond or a structure the slab's atoms are marked (s) and the layer's (l), and z is from the slab's highest atom under the layer alone. Atoms count as bonded within 1.22 times the sum of their covalent radii plus 0.1 Å, and hollows of different stacking aren't told apart. Wavenumbers are with the slab held still, so by the reduced mass the stretch of a bond to one of its atoms is too low, by up to about half where that atom is much the lighter. The layer is held still too, so the stretch of a heavy atom's bond to one of its light atoms can be several times too low. The layer's copies are spectators, and whatever the equation names is added to them. Every structure has that same count, which stay whole on the slab but are arranged anew, and its energy is taken against the layer alone, as its own search arranged it, which needn't be the lowest way. What is added can squeeze the spectators into the rest of a small cell, which can cost more than on a wide face at this coverage. Only a metal atom that is added, bare or in a complex, may bond to spectators, and not if one of its ligands is their like. Any other bond to one counts as another species, and so as another step. Whether such a layer would form, or last at a process's temperature, isn't tested here.", "the_layer_alone_in_rev-vdW-DF2": {"copies_by_their_bonds": {"F to 2 Al": 14, "F to 1 Al": 2}, "it_rebuilds_the_face": "It moves atoms of the slab by up to about 1.5 Å."}, "known_errors": ["Against 9 binding energies of H, O and small molecules on Ru, Rh and Ir, derived from measurements, the mean absolute error was 0.33 eV (29% of the mean size) in rev-vdW-DF2, 0.49 (43%) in r²SCAN+rVV10, 0.33 (29%) in optB88-vdW and 0.29 (25%) in RPBE. In rev-vdW-DF2, all of them were too strong. RPBE's error is mostly that of NH₃ and two alkanes, which it binds too weakly or not at all. In rev-vdW-DF2, 7 differences between them of over 0.2 eV (0.61 on average) were 25% off, and 100% had the right sign. So rev-vdW-DF2 missed our pass mark (0.2 eV and 25%, with differences under 50% off and 85% right in sign). Trends between faces are barely tested. No measured case had a halogen, a precursor or a large ligand, or was on Mo or a compound.", "That check is of clean faces. Among spectators only two values were checked, water's binding among O on Ru and CO's barrier to burning among O on Rh (with 0.44 of a layer, against the measured 0.5), and the mean absolute error was 0.18 eV (20% of the mean size) in rev-vdW-DF2, 0.33 (37%) in r²SCAN+rVV10, 0.18 (21%) in optB88-vdW and 0.27 (30%) in RPBE. These are too few for a pass.", "A lower arrangement may exist. A fragment that is no step's reactant has seldom had such a start.", "Of 161 random states and tops on covered faces, a search twice as long from another seed found one lower by over 0.1 eV for 29 (18%), by 1.12 eV at most, and only a higher one for 25. It found one for 1 of the 2 that had none.", "In 14 random cases with no spin in the narrower cells, VASP's r²SCAN+rVV10 gave the saddles' heights over their two ends within 0.008 eV of this program's on average (1.0% of their mean size), and 0.04 eV at worst."], "search": "The learned potential PET-MAD relaxed 56 starts, and then 32 changes to the lowest. Some were set aside, as it bonded to a spectator (27 starts); it broke up (11 starts); one of the slab's atoms left its site (6 starts). Another learned potential relaxed the lowest again. DFT relaxed 2 of the proposed structures.", "reaction": "HF(g) → HF*", "its_energy_eV": {"covered": {"rev-vdW-DF2": -0.89, "r²SCAN+rVV10": -1.08, "optB88-vdW": -0.91, "RPBE": -0.48, "range": "0.60 eV, 71% of their mean size (0.19 eV without RPBE)", "signs": "agree"}}, "in_rev-vdW-DF2": {"bonded": "F to 1 Al", "bonds_to_the_slab_Å": {"F1–Al(s)": [1.91]}, "own_bonds_Å": {"F1–H2": 1.06}, "bader_charge_e": -0.1, "bader_charges_e": {"F1": -0.82, "H2": 0.72}, "work_function_eV": {"the_layer_alone": 4.77, "with_it": 4.56}, "to_the_nearest_spectators_Å": ["H2–F(l) 1.28", "F1–F(l) 2.52", "H2–F(l) 2.68"], "structure_Å": "F1 0.00 0.00 1.26; H2 -0.91 -0.53 1.30; Al(s) 1.05 -0.39 -0.29; F(l) -2.03 -1.15 1.22; F(l) 2.22 -1.16 1.04; F(l) -2.74 1.12 0.24"}, "notes": ["So that value says nothing of the layer's effect, and isn't given."], "notes_on_the_results": {"doubts": ["HF*, with the layer, moves an atom of the slab by about 2.0 Å, so it doesn't simply lie on the face as that was cut."]}, "run_times": ["a search for a fragment's layers with the learned potential PET-MAD (112 atoms): 1,731 s on 16 vCPUs (AMD EPYC).", "anneals by molecular dynamics, and relaxations with a learned potential, and not DFT (104 atoms): 91 s on one shared H100.", "relaxations with a learned potential, and not DFT, 2 runs (104 to 106 atoms): 1 to 2 s each on one shared H100.", "rev-vdW-DF2 relaxation of a slab in our DFT code, 7 runs (104 to 106 atoms): 76 to 256 s each on 16 vCPUs (AMD EPYC, Intel Xeon).", "rev-vdW-DF2 single point on a slab in our DFT code, with a search for lower electronic states, 5 runs (104 to 106 atoms): 37 to 441 s each on 16 vCPUs (AMD EPYC, Intel Xeon).", "a search for a fragment's poses with the learned potential PET-MAD (90 atoms): 244 s on 16 vCPUs (AMD EPYC).", "a search for a fragment's poses among spectators with the learned potential PET-MAD (106 atoms): 596 s on 16 vCPUs (AMD EPYC).", "r²SCAN+rVV10 single point on a slab in our DFT code, with a search for lower electronic states, 3 runs (104 to 106 atoms): 138 to 564 s each on 16 vCPUs (AMD EPYC, Intel Xeon).", "optB88-vdW single point on a slab in our DFT code, with a search for lower electronic states, 3 runs (104 to 106 atoms): 37 to 97 s each on 16 vCPUs (AMD EPYC, Intel Xeon).", "RPBE single point on a slab in our DFT code, with a search for lower electronic states, 3 runs (104 to 106 atoms): 32 to 113 s each on 16 vCPUs (AMD EPYC, Intel Xeon).", "rev-vdW-DF2 force constants of an adsorbate by finite differences in our DFT code (106 atoms): 216 s on 16 vCPUs (AMD EPYC)."]}